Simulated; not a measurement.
{"formula": "Cs6HfS4", "space_group": "P6_3mc", "property": "electric field gradients and quadrupole couplings", "method": {"name": "r²SCAN+rVV10", "program": "dft", "known_error": "In our tests on 74 crystals, 83 quadrupole couplings of various elements lay typically 10% from the measured ones, and within 25% four times in five, though small ones can be far off."}, "notes": ["The gradients are for atoms at rest. Vzz is the tensor's principal value of largest size. A coupling is the size of eQVzz/h, for the isotope's tabulated quadrupole moment Q (Stone, IAEA, INDC(NDS)-0833, 2021). A site's number counts its element's sites in the structure's order.", "Spin–orbit coupling is left out, which can move the gradients at and beside Hf. In our tests it moved some heavy elements' by next to nothing, and Bi's in Bi₂Se₃ by over half."], "caution": "Some of these results are doubtful; see the notes after them.", "structure": {"cell": {"a": 10.906, "c": 8.564}, "sites": [["Cs", "6c", 0.1348, 0.8652, 0], ["Cs", "6c", 0.463, 0.537, 0.3114], ["Hf", "2b", "1/3", "2/3", 0.714], ["S", "2b", "1/3", "2/3", -0.003], ["S", "6c", 0.2138, 0.7862, 0.62]], "relaxed_in": "r²SCAN+rVV10", "starting_structure": "a calculated one from the Alexandria database"}, "values": {"sites": {"Cs1": {"Vzz_1e21_V_per_m2": -6.27, "asymmetry": 0.67, "isotope": "133Cs", "quadrupole_coupling_size_MHz": 0.52, "highest_NQR_line_MHz": 0.106}, "Cs2": {"Vzz_1e21_V_per_m2": -9.48, "asymmetry": 0.07, "isotope": "133Cs", "quadrupole_coupling_size_MHz": 0.786, "highest_NQR_line_MHz": 0.168}, "Hf": {"Vzz_1e21_V_per_m2": -4.07, "asymmetry": 0.0, "isotope": "177Hf", "quadrupole_coupling_size_MHz": 331, "highest_NQR_line_MHz": 71.0}, "S1": {"Vzz_1e21_V_per_m2": -1.34, "asymmetry": 0.0, "Vzz_axis": "along c (towards a neighbouring Hf)", "isotope": "33S", "quadrupole_coupling_size_MHz": 2.26, "highest_NQR_line_MHz": 1.13}, "S2": {"Vzz_1e21_V_per_m2": -1.17, "asymmetry": 0.32, "Vzz_axis": "towards a neighbouring Hf", "isotope": "33S", "quadrupole_coupling_size_MHz": 1.96, "highest_NQR_line_MHz": 0.997}}}, "ground_state": {"method": "r²SCAN+rVV10", "program": "dft", "energy_above_hull_meV_per_atom": 60, "magnetic_order": "none", "kind_of_order_is_decided_in_this_method": false}, "notes_on_the_results": {"notes": ["By Löwdin's projections, S1's p orbital along the axis of Vzz holds 1.56 electrons, and the two across it 1.59 each on average; S2's p orbital along the axis of Vzz holds 1.55 electrons, and the two across it 1.57 each on average. These counts move charge from anions to cations, so they compare only between sites with like neighbours, and to about 0.03 electron. In our tests an imbalance of under 0.2 electron followed the gradient poorly.", "At Cs1, Cs2 and Hf, a coarser mesh of k-points may change the gradient by up to a quarter, or by 0.04 × 10²¹ V/m² where it is small.", "The remaining notes are on the crystal's structure and ground state.", "A rougher run with a net moment of 2 μB held in the primitive cell lay 5.1 meV per atom lower, so a state with moments probably lies lower."]}, "run_times": {"this_property": ["r²SCAN+rVV10 single point with electric field gradients, 2 runs (22 atoms): 48 s (150 k-points) and 71 s (288 k-points) on 16 vCPUs (Intel Xeon).", "r²SCAN+rVV10 single point (22 atoms, 150 k-points): 44 s on 16 vCPUs (Intel Xeon).", "Together these used 43 vCPU-minutes."]}}